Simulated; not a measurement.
{"formula": "AuSc2NpO8", "space_group": "C2/m", "property": "band gap", "method": {"name": "HSE06, without phonons or spin–orbit coupling, but for the values that name the coupling", "program": "dft", "known_error": "In our three tests on gaps that end in an empty f level, HSE06 without spin–orbit coupling lay 0 to 1.1 eV above the measured optical gap."}, "notes": ["The change that spin–orbit coupling makes to the gap is from HSE06 made self-consistent with it.", "Coordinates of k are in the reciprocal axes of the conventional cell."], "structure": {"cell": {"a": 7.111, "b": 6.607, "c": 6.665, "beta": 97.06}, "sites": [["Au", "2a", 0, 0, 0], ["Sc", "4i", 0.4718, 0, 0.2336], ["Np", "2c", 0, 0, 0.5], ["O", "4g", 0, 0.3035, 0], ["O", "4h", 0, 0.3005, 0.5], ["O", "4i", 0.1833, 0, 0.2499], ["O", "4i", 0.2203, 0, 0.6802]], "relaxed_in": "r²SCAN", "starting_structure": "a calculated one from the Alexandria database"}, "values": {"band_gap_eV": 2.38, "gap_type": "direct", "valence_top_at": "zone-boundary point k = (1, 0, 0)", "conduction_bottom_at": "zone-boundary point k = (1, 0, 0)", "least_direct_gap_eV": 2.38, "band_gap_with_spin_orbit_eV": 2.19, "gap_type_with_spin_orbit": "indirect, but nearly direct", "least_direct_gap_with_spin_orbit_eV": 2.22}, "ground_state": {"method": "r²SCAN", "program": "dft", "energy_above_hull_meV_per_atom": 71, "band_gap_eV": 0.75, "band_gap_with_spin_orbit_eV": 0.7, "magnetic_order": "none"}, "notes_on_the_results": {"notes": ["The coupling changes the ground state's gap by at most a third, and on average narrows its direct gaps by under a third of the least one, so the bands are taken not to be inverted by it."]}, "run_times": {"this_property": ["HSE06 single point with band energies, 2 runs (12 atoms): 2.3 min (75 k-points, bands at 5 k-points) and 3.8 min (108 k-points, bands at 3 k-points) on 16 vCPUs (Intel Xeon).", "HSE06+SOC single point with band energies (12 atoms, 75 k-points, bands at 2 k-points): 7.6 min on 16 vCPUs (Intel Xeon).", "Together these used 3.6 vCPU-hours."]}}